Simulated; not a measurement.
{"formula": "Hg4CdSe5", "space_group": "P3m1", "property": "orbital make-up of the electronic states", "method": {"name": "r²SCAN+rVV10, with Löwdin's projections of the states", "program": "our DFT code", "known_error": "In our tests on 61 crystals, our DFT code and VASP agreed within 0.05 eV on a centre and 1 point on a share nine times in ten, but another choice of orbitals often changes a share by 10 to 60% of itself, and typically moves a centre by 0.1 eV, or by 0.3 for an early metal's d and 0.7 for a metal's p."}, "notes": ["Our DFT code projects the states on free atoms' orbitals, made orthogonal by Löwdin's method, and our own script averages over energy, so counts and shares are approximate.", "A shell's centre is the mean energy of the middle 80% of its filled states, over all its element's atoms, and its marks are the means around their 10% and 90% points. Its count includes its share of the bonds, so a formally empty shell has one too.", "In our tests against measurement (in arXiv:1505.05245 and arXiv:2007.11150), r²SCAN put the d states of Zn and Cd 1.6 to 3.2 eV too high.", "Energies are from the Fermi level, and states are counted down to −17 eV. A shell may have gaps between its marks, so its centre is a mean and needn't be a level. Weight in a distant band can pull a mark far out, and the centre too.", "Densities of states are of both spins, and are converged to about 5%, except beside narrow peaks and in dips. Those at the Fermi level are averaged over about 0.1 eV, so beside a steep edge they take in its tail.", "The rest of the states lies in shells that aren't named, such as most elements' outer s, or in no orbital, as between the atoms. Most metals' empty p shells aren't projected on, so their neighbours' counts and shares take in part of that weight.", "These states are calculated without spin–orbit coupling, which would split Hg 5d and Se 4p."], "caution": "The crystal's structure or ground state is in some doubt; see the notes after the results.", "values": {"filled_shells": {"Hg 5d": {"electrons_per_atom": 10.0, "centre_eV": -6.65, "lower_mark_eV": -7.1, "upper_mark_eV": -5.4}, "Cd 4d": {"electrons_per_atom": 10.0, "centre_eV": -8.32, "lower_mark_eV": -8.5, "upper_mark_eV": -8.0}, "Se 4p": {"electrons_per_atom": 5.0, "centre_eV": -2.53, "lower_mark_eV": -6.2, "upper_mark_eV": -0.9}}, "states_at_the_fermi_level_per_eV_per_atom": 0.005, "mean_states_per_eV_per_atom_in_ranges_from_the_fermi_level": {"−1.5 to 0 eV": 0.61, "−0.3 to 0 eV": 0.11, "0 to 0.3 eV": 0.003, "0 to 1.5 eV": 0.024}, "shares_at_the_fermi_level_percent": {"Se 4p": 86, "Hg 5d": 12, "the rest": 2}, "states_at_the_fermi_level_per_eV_per_atom_of_its_element": {"Hg 5d": 0.002, "Cd 4d": 0.0, "Se 4p": 0.008}}, "structure": {"cell": {"a": 4.338, "c": 35.472}, "sites": [["Hg", "1a", 0, 0, 0], ["Hg", "1a", 0, 0, 0.1991], ["Hg", "1a", 0, 0, 0.398], ["Hg", "1a", 0, 0, 0.5985], ["Hg", "1a", 0, 0, 0.7992], ["Hg", "1b", "1/3", "2/3", 0.4982], ["Hg", "1b", "1/3", "2/3", 0.6989], ["Hg", "1b", "1/3", "2/3", 0.8995], ["Cd", "1b", "1/3", "2/3", 0.0991], ["Cd", "1b", "1/3", "2/3", 0.2981], ["Se", "1a", 0, 0, 0.0752], ["Se", "1a", 0, 0, 0.2743], ["Se", "1a", 0, 0, 0.4732], ["Se", "1a", 0, 0, 0.6737], ["Se", "1a", 0, 0, 0.8744], ["Se", "1b", "1/3", "2/3", 0.1739], ["Se", "1b", "1/3", "2/3", 0.3729], ["Se", "1b", "1/3", "2/3", 0.5734], ["Se", "1b", "1/3", "2/3", 0.774], ["Se", "1b", "1/3", "2/3", 0.9747]], "relaxed_in": "r²SCAN+rVV10", "starting_structure": "a calculated one from the Alexandria database"}, "ground_state": {"method": "r²SCAN+rVV10", "program": "our DFT code", "energy_above_hull_meV_per_atom": 25, "magnetic_order": "none"}, "notes_on_the_results": {"notes": ["Within 1.5 eV of the Fermi level the density of states, per eV and atom and averaged over about 0.1 eV, is highest (1.31) at −1.35 eV. It stays above half of that from −2.43 to −0.88 eV, which reaches beyond those 1.5 eV. Within 1.5 eV of the Fermi level it is lowest (0.002) at +0.15 eV.", "The remaining notes are on the crystal's structure and ground state.", "The ground state's bands, in r²SCAN+rVV10, touch or overlap only slightly, and that functional can close a real gap."]}, "run_times": {"this_property": ["Our DFT code, r²SCAN+rVV10 single point with density of states (20 atoms, 300 k-points, 972-point k-mesh for the density of states): 3.3 min on 16 vCPUs (AMD EPYC)."]}}